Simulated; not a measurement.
{"material": "ZrO2 with La on 6.25% of the cation sites and compensating vacancies on 1.56% of the O sites, as a (001) film at +3% biaxial strain", "series": ["Fluorite oxides with 2 La on cation sites and 1 anion vacancy, in a cell of 32 formula units, as a (001) film at +3% strain: the host changes", "ZrO2 with 2 X on cation sites and 1 anion vacancy, in a cell of 32 formula units, as a (001) film at +3% strain: the element X changes", "ZrO2 with 2 La on cation sites and 1 anion vacancy, in a cell of 32 formula units, as a (001) film: the strain changes"], "method": "Plane-wave PAW DFT in our DFT code, with static nuclei, in a neutral periodic cell of 32 formula units, Zr30La2O63. Structures were searched with the learned potential PET-MAD, which also proposed the steps, and relaxed on r²SCAN+rVV10's forces at the k-point (¼, ¼, ¼). Values in r²SCAN, PBEsol and LDA are each relaxed again in that functional, on its own lattice, and HSE06's are single points on the r²SCAN+rVV10 structures. Energies, gaps and charges are taken on four k-points that include Γ, after a search for lower electronic states, which also tries spin in the main method, and in the others if the gap is narrow. A gap is between the last filled and the first empty level there, a defect's included. The smooth cutoff is centred at 570 eV, or 510 eV in HSE06. The film is a bulk cell with no surfaces, whose plane is held at this strain from the same composition's stress-free polar phase (positive is tensile). It can stretch and shear out of that plane. The polar phase's long axis is a, its polar and spacer layers alternate along b, and its polar axis is c. Space groups are those of the pure oxides. The starting state was tested for a plateau by relaxing its atoms further, towards 0.001 eV/Å, and then its cell if they moved, and any fall of over 0.5 meV per formula unit was kept. The reversed states and any minimum on a route weren't tested so. The cations are in one fixed quasi-random arrangement. Coordinations are Hoppe's effective ones, with their weighted bond lengths. The dopants' and vacancies' sites aren't searched again in the reversed state, so it can differ in energy. Uniform reversal is a climbing elastic band on which the rows of anions along c are held in step, as is the ions' net shift along a and b. The atoms are otherwise free. A barrier is its top over the starting state. That top wasn't tested for a second unstable direction, so a lower way may lie beside it. The polarisation is half the charge that a reversal moves along c, by Berry phases. Those phases, and the images' and the reversed state's energies, are at (¼, ¼, ¼). The steepest slope is the field along c at which the band's own path would run downhill throughout. Nothing is relaxed in a field, so it only estimates the intrinsic coercive field. Real films switch by nuclei and moving walls, at lower fields. The free path holds no atoms, and its barrier depends on the cell's size. It was searched with PET-MAD, on which its way between the saddles rests. The other methods have only the saddle that is highest in the main one.", "known_errors": ["The checks against measurements give mean differences, for r²SCAN+rVV10 unless another method is named. Our marks were set beforehand. A value's is in brackets, and changes between compositions or stresses have to be within 50% of their size, with 80% going the right way.", "The polarisation by the tetragonal route, against spontaneous ones inferred from Y-doped HfO2 films: 12% off on 3 values (mark 20%). This met our marks.", "That polarisation, against √3 times the remanent one of (111) HfO2 films with Ce, Y or Zr: 2.1 times as large on 5 values (mark 20%); the changes are 46% off; 2 of 2 go the right way. This missed our marks. A remanent value counts only the part of a film that is polar and switches.", "The steepest slope of a uniform reversal's energy against its polarisation, on the route where it's least, against the coercive fields along c of (111) HfO2 films with Ce, Y or Zr: 7.7 times as large on 5 values (mark 50%). This missed our marks. Films switch by nuclei and moving walls.", "Barriers have no measured values. Other dopants weren't checked, nor the effects of vacancies or strain.", "VASP's r²SCAN+rVV10 differs by 4% on 22 barriers (of 74 meV per formula unit on average).", "In undoped crystals, on 24 barriers (of 106 meV per formula unit on average), the differences from the RPA are 5% for r²SCAN+rVV10, 7% for r²SCAN, 5% for PBEsol, 9% for LDA and 12% for HSE06.", "The free path is searched twice, the second time harder, and the lower sound one is kept. ", "Our DFT code warns that the Berry phases' mesh is coarse, but 2×2×4 k-points changed 15 polarisations by 0.3% at most.", "Another quasi-random arrangement of the dopants changed 48 uniform barriers by 11% on average, and 37 meV per formula unit at most."], "doubts": ["Some of these results are doubtful; see the notes after them."], "starting_state": {"r²SCAN+rVV10": {"a_b_c_A": [5.459, 5.239, 5.046], "angles_deg": [89.7, 90.1, 90.0], "volume_per_cation_site_A3": 36.08, "by_element": {"La": {"coordination": 6.6, "bond_A": 2.42, "bader_charge_e": 2.15}, "Zr": {"coordination": 6.2, "bond_A": 2.149, "bader_charge_e": 2.68}, "O": {"coordination": 3.1, "bond_A": 2.157, "bader_charge_e": -1.35}}, "mean_anion_shifts_from_fluorite_A": {"tetragonal_along_a": 0.398, "polar_along_c": 0.224, "antipolar_along_c": 0.245}, "mean_stress_in_the_plane_GPa": 9.6}, "gap_eV": {"r²SCAN+rVV10": 3.78, "HSE06": 4.85}}, "uniform_reversal": {"by the tetragonal structure": {"motion": "The threefold oxygens go back through their fluorite sites, and the same layers end polar.", "no_band_to_a_reversed_state": "In r²SCAN+rVV10 the reversed state relaxed to a structure nearer to the monoclinic phase. It ended 0.13 Å rms from the pure monoclinic phase, with 0 atoms over 0.7 Å from its sites, and 13% of the way to the tetragonal phase.", "HSE06_along_the_band": {"about": "The r²SCAN+rVV10 top is image 2, where the start is 0. HSE06 was run on each inner image whose r²SCAN+rVV10 energy over the start is positive and exceeds 80% of HSE06's at that top, and its highest counts as its top. Its own path wasn't relaxed.", "energy_by_image_meV_per_formula_unit": {"1": -2.0, "2": -5.4, "3": -16.8, "9": -10.5, "10": -13.2}}, "r²SCAN+rVV10": {"tetragonal_minimum": "a distorted one, in which only 0% of the Hf and Zr that could have eight bonds keep them", "anions'_mean_travel_against_the_cations_A": 0.22, "effective_charge_of_an_anion_over_that_travel_e": -1.82, "images": {"charge_switched_uC_per_cm2": [0.0, 4.0, 8.9, 16.3, 22.8, 27.9, 33.2, 32.9, 33.3, 34.1, 34.3, 35.0], "energy_meV_per_formula_unit": [0.0, 3.1, 4.9, 0.2, -13.6, -30.0, -33.0, -18.5, -3.6, 2.7, 0.2, -2.5], "largest_force_left_eV_per_A": 0.03}}, "top": {"r²SCAN+rVV10": {"a_b_c_A": [5.459, 5.239, 5.074], "angles_deg": [89.8, 92.3, 90.0], "volume_per_cation_site_A3": 36.25, "by_element": {"La": {"coordination": 6.6, "bond_A": 2.418, "bader_charge_e": 2.15}, "Zr": {"coordination": 6.0, "bond_A": 2.135, "bader_charge_e": 2.68}, "O": {"coordination": 3.0, "bond_A": 2.144, "bader_charge_e": -1.35}}, "mean_anion_shifts_from_fluorite_A": {"tetragonal_along_a": 0.408, "polar_along_c": 0.17, "antipolar_along_c": 0.243}, "mean_stress_in_the_plane_GPa": 7.5}, "gap_eV": {"r²SCAN+rVV10": 3.8, "HSE06": 4.87}}}, "with the layers changing roles": {"motion": "The spacer layers turn polar as the polar ones turn into spacers. Halfway is the Pbcn structure, or the tetragonal one where the antipolar shift vanishes.", "no_band_to_a_reversed_state": "In r²SCAN+rVV10 the reversed state relaxed to a structure nearer to the monoclinic phase. It ended 0.15 Å rms from the pure monoclinic phase, with 0 atoms over 0.7 Å from its sites, and 18% of the way to the tetragonal phase."}, "across the cation planes": {"motion": "The threefold oxygens go on through a plane of cations, by the Pbcm structure. That moves charge the opposite way to the other two routes.", "barrier_meV_per_formula_unit": {"r²SCAN+rVV10": 143.0, "PBEsol": 142.9, "LDA": 125.6, "HSE06": 187.3}, "polarisation_uC_per_cm2": {"r²SCAN+rVV10": 72.2, "PBEsol": 72.1, "LDA": 68.8}, "steepest_slope_as_a_field_there_and_back_MV_per_cm": {"r²SCAN+rVV10": [13.9, 13.5], "PBEsol": [13.9, 13.8], "LDA": [13.5, 13.1]}, "reversed_state's_energy_meV_per_formula_unit": {"r²SCAN+rVV10": 7.4, "PBEsol": 6.6, "LDA": 5.9}, "r²SCAN+rVV10": {"anions'_mean_travel_against_the_cations_A": 0.788, "effective_charge_of_an_anion_over_that_travel_e": -2.1, "images": {"charge_switched_uC_per_cm2": [0.0, 9.0, 20.2, 34.4, 52.9, 73.6, 92.3, 109.7, 124.3, 135.7, 144.4], "energy_meV_per_formula_unit": [0.0, 8.3, 39.1, 81.6, 124.1, 142.9, 126.9, 87.0, 43.5, 15.3, 7.4], "largest_force_left_eV_per_A": 0.04}}, "top": {"r²SCAN+rVV10": {"a_b_c_A": [5.459, 5.239, 4.875], "angles_deg": [90.4, 89.9, 90.0], "volume_per_cation_site_A3": 34.86, "by_element": {"La": {"coordination": 6.9, "bond_A": 2.451, "bader_charge_e": 2.15}, "Zr": {"coordination": 6.4, "bond_A": 2.17, "bader_charge_e": 2.67}, "O": {"coordination": 3.2, "bond_A": 2.168, "bader_charge_e": -1.34}}, "mean_anion_shifts_from_fluorite_A": {"tetragonal_along_a": 0.354, "polar_along_c": 0.606, "antipolar_along_c": 0.606}, "mean_stress_in_the_plane_GPa": 12.6}, "gap_eV": {"r²SCAN+rVV10": 3.33, "HSE06": 4.42}}}}, "lowest_free_path_found": {"search": "PET-MAD relaxed 2 paths, towards 1 reversed state. The one that was kept, by its r²SCAN+rVV10 top, began as the route across the cation planes, taken by single rows of oxygen. It has 9 high summits in PET-MAD, of which r²SCAN+rVV10 refined 1.", "barrier_meV_per_formula_unit": {"r²SCAN+rVV10": 44.2, "PBEsol": 32.6, "LDA": 32.9, "HSE06": 45.1}, "PET-MAD": {"deepest_well_on_the_way_under_both_polar_states_meV_per_formula_unit": 25}, "r²SCAN+rVV10": {"barrier_eV_per_cell": 1.41, "barrier_over_the_lowest_uniform_one": 0.31, "rows_of_oxygen_at_the_top": {"under a fifth of the way": 3, "on their way": 5, "over four fifths of the way": 0}}, "top": {"r²SCAN+rVV10": {"a_b_c_A": [5.459, 5.239, 5.096], "angles_deg": [96.3, 90.3, 90.0], "volume_per_cation_site_A3": 36.21, "by_element": {"La": {"coordination": 6.2, "bond_A": 2.398, "bader_charge_e": 2.15}, "Zr": {"coordination": 6.5, "bond_A": 2.165, "bader_charge_e": 2.68}, "O": {"coordination": 3.3, "bond_A": 2.169, "bader_charge_e": -1.34}}, "mean_anion_shifts_from_fluorite_A": {"tetragonal_along_a": 0.327, "polar_along_c": 0.516, "antipolar_along_c": 0.514}, "mean_stress_in_the_plane_GPa": 11.0}, "gap_eV": {"r²SCAN+rVV10": 3.85, "HSE06": 4.92}}}, "changes": {"from": "ZrO2 with La on 6.25% of the cation sites and compensating vacancies on 1.56% of the O sites, as a (001) film at 0% biaxial strain", "the barrier to uniform reversal across the cation planes, in meV per formula unit": {"r²SCAN+rVV10": 16.7, "PBEsol": 13.8, "LDA": -1.3, "HSE06": 31.6, "methods_agree_on_the_sign": "too close to tell among these, but the polar phase isn't kept in r²SCAN"}, "the barrier on the lowest free path found, in meV per formula unit": {"r²SCAN+rVV10": 18.1, "LDA": 13.7, "HSE06": 20.9, "methods_agree_on_the_sign": "yes among these, but the polar phase isn't kept in r²SCAN, and there is no value in PBEsol", "note": "The other case's record lists a doubt on this. The two paths lead to different reversed states, by different routes, which the methods can rank differently."}, "the polarisation that reverses across the cation planes, in μC/cm²": {"r²SCAN+rVV10": 6.7, "PBEsol": 6.2, "LDA": 2.9, "methods_agree_on_the_sign": "yes among these, but the polar phase isn't kept in r²SCAN"}}, "r²SCAN+rVV10_structure_at_the_top_across_the_cation_planes": {"cell_A": [[10.918, 0.0, 0.0], [0.0, 10.478, 0.0], [0.013, -0.073, 9.75]], "fractional_positions": {"La": "0.0053 0.0010 0.9762; 0.2469 0.4962 0.2197", "Zr": "0.0153 0.0063 0.4749; 0.9816 0.2450 0.2365; 0.9791 0.2443 0.7197; 0.0098 0.5131 0.9655; 0.0183 0.5099 0.4735; 0.9900 0.7369 0.2224; 0.9810 0.7373 0.7256; 0.2399 0.0166 0.2250; 0.2293 0.0001 0.7236; 0.2573 0.2355 0.9623; 0.2616 0.2362 0.4911; 0.2335 0.5056 0.7199; 0.2664 0.7412 0.9643; 0.2658 0.7442 0.4787; 0.5148 0.0094 0.9725; 0.5179 0.0070 0.4695; 0.4940 0.2433 0.2255; 0.4894 0.2288 0.7188; 0.5146 0.5190 0.9847; 0.5148 0.5144 0.4658; 0.4883 0.7487 0.2293; 0.4842 0.7433 0.7244; 0.7374 0.0140 0.2250; 0.7331 0.0082 0.7191; 0.7613 0.2415 0.9701; 0.7692 0.2493 0.4757; 0.7384 0.5150 0.2308; 0.7263 0.5058 0.7142; 0.7639 0.7376 0.9681; 0.7682 0.7432 0.4802", "O": "0.1363 0.1690 0.1045; 0.1304 0.1514 0.3508; 0.1196 0.1408 0.5991; 0.1260 0.1514 0.8394; 0.0457 0.4227 0.2415; 0.1909 0.4177 0.4799; 0.0549 0.4222 0.7157; 0.1836 0.4161 0.9591; 0.1245 0.6512 0.0954; 0.1241 0.6563 0.3545; 0.1254 0.6435 0.6004; 0.1249 0.6425 0.8458; 0.0651 0.9204 0.2307; 0.1958 0.9251 0.4887; 0.0579 0.9158 0.7225; 0.2110 0.9234 0.9598; 0.3771 0.1063 0.0995; 0.3735 0.1138 0.3481; 0.3789 0.1001 0.5971; 0.3785 0.1086 0.8486; 0.4203 0.3419 0.4179; 0.3109 0.3218 0.7083; 0.4099 0.3491 0.0476; 0.3860 0.6289 0.0962; 0.3875 0.6207 0.3518; 0.3742 0.5996 0.5975; 0.3735 0.5946 0.8492; 0.3158 0.8416 0.2371; 0.4449 0.8312 0.4848; 0.3048 0.8189 0.7226; 0.4479 0.8303 0.9564; 0.6222 0.1505 0.0990; 0.6291 0.1527 0.3497; 0.6240 0.1464 0.5954; 0.6188 0.1463 0.8494; 0.5611 0.4332 0.2327; 0.6895 0.4281 0.4813; 0.5515 0.4109 0.7125; 0.6769 0.4149 0.9723; 0.6278 0.6507 0.0991; 0.6318 0.6543 0.3498; 0.6224 0.6494 0.5983; 0.6202 0.6414 0.8470; 0.5593 0.9303 0.2301; 0.6941 0.9240 0.4758; 0.5573 0.9241 0.7202; 0.6964 0.9237 0.9730; 0.8614 0.1258 0.1062; 0.8790 0.1000 0.3505; 0.8751 0.0986 0.5970; 0.8579 0.1146 0.8414; 0.8058 0.3346 0.2530; 0.9473 0.3225 0.4793; 0.8021 0.3270 0.7046; 0.9332 0.3345 0.9621; 0.8721 0.5963 0.0997; 0.8772 0.6107 0.3509; 0.8735 0.6012 0.5981; 0.8652 0.5892 0.8441; 0.8179 0.8380 0.2200; 0.9418 0.8285 0.4906; 0.8033 0.8250 0.7291; 0.9441 0.7927 0.9606"}}, "notes_on_the_results": {"doubts": ["In r²SCAN, the polar phase relaxed to a structure nearer to the monoclinic phase. It ended 0.15 Å rms from the pure monoclinic phase, with 0 atoms over 0.7 Å from its sites, and 18% of the way to the tetragonal phase.", "On the route by the tetragonal structure none of HSE06's inner points lies above the start, so it's given no barrier."]}, "run_times": ["tighter r²SCAN+rVV10 relaxations of the phases in our DFT code, 5 runs (95 atoms): 54 to 86 s each on 8 vCPUs (AMD EPYC, AMD EPYC 9755).", "one route's r²SCAN+rVV10 relaxations and elastic bands in our DFT code, with starts and steps from PET-MAD, 3 runs (95 atoms): 398 to 1,163 s each on 8 vCPUs (AMD EPYC 9755).", "a search for paths with PET-MAD, and its r²SCAN+rVV10 saddles in our DFT code, 2 runs (95 atoms): 743 to 888 s each on 16 vCPUs (Intel Xeon 6975P-C, Intel Xeon Platinum 8488C).", "r²SCAN+rVV10 single points in our DFT code, with a search for lower electronic states and Bader charges (95 atoms): 1,242 s on 8 vCPUs (AMD EPYC 9755).", "the phases, bands and saddle relaxed again in r²SCAN, in our DFT code, with steps from PET-MAD (95 atoms): 419 s on 8 vCPUs (AMD EPYC 9755).", "tighter r²SCAN relaxations of the phases in our DFT code (95 atoms): 217 s on 8 vCPUs (AMD EPYC 9755).", "r²SCAN single points in our DFT code, with a search for lower electronic states (95 atoms): 245 s on 8 vCPUs (AMD EPYC 9755).", "the phases, bands and saddle relaxed again in PBEsol, in our DFT code, with steps from PET-MAD (95 atoms): 507 s on 8 vCPUs (AMD EPYC 9755).", "tighter PBEsol relaxations of the phases in our DFT code (95 atoms): 144 s on 8 vCPUs (Intel Xeon 6975P-C).", "PBEsol single points in our DFT code, with a search for lower electronic states (95 atoms): 110 s on 8 vCPUs (AMD EPYC 9755).", "the phases, bands and saddle relaxed again in LDA, in our DFT code, with steps from PET-MAD (95 atoms): 517 s on 8 vCPUs (AMD EPYC 9755).", "tighter LDA relaxations of the phases in our DFT code (95 atoms): 155 s on 8 vCPUs (AMD EPYC 9755).", "LDA single points in our DFT code, with a search for lower electronic states (95 atoms): 124 s on 8 vCPUs (AMD EPYC 9755).", "HSE06 single points in our DFT code, with a search for lower electronic states, 2 runs (95 atoms): 40 to 51 s each on one H100.", "r²SCAN+rVV10 single points in our DFT code, with a search for lower electronic states and Berry phases (95 atoms): 1,697 s on 8 vCPUs (Intel Xeon 6975P-C).", "PBEsol single points in our DFT code, with a search for lower electronic states and Berry phases (95 atoms): 180 s on 8 vCPUs (AMD EPYC 9755).", "LDA single points in our DFT code, with a search for lower electronic states and Berry phases (95 atoms): 116 s on 8 vCPUs (AMD EPYC 9755)."]}